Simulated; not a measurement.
{"formula": "Mg2Pd8As", "space_group": "Immm", "property": "Bader charges", "method": {"name": "r²SCAN, with Bader's analysis of the density", "program": "our DFT code", "known_error": "In our tests on over 100 crystals, our DFT code's and VASP's mean charges of an element differed by 0.01 e in the median, and by about 0.3 e at most, in perchlorates, where our DFT code's match a calculation with all the electrons."}, "notes": ["Sites are numbered by element in the order of the structure's list, and are given only where an element's atoms differ by 0.05 e or more.", "A Bader charge is not an oxidation state: in a salt it's usually smaller, and in an alloy it also counts how the atoms share the space.", "Our own script averages the atoms' charges, and gives any maximum of the density on a bond between two like atoms of a non-metal or metalloid to those atoms.", "Electrons between the atoms, as in an electride, count as an atom's unless the density has a maximum there."], "values": {"mean_charges_e": {"Mg": 1.61, "Pd": -0.44, "As": 0.27}, "charges_of_unlike_sites_e": {"Pd1": -0.26, "Pd2": -0.49, "Pd3": -0.49}, "mean_basin_volumes_Å3": {"Mg": 5.4, "Pd": 18.4, "As": 13.7}}, "structure": {"cell": {"a": 4.473, "b": 5.684, "c": 13.522}, "sites": [["Mg", "4i", 0, 0, 0.189], ["Pd", "4g", 0, 0.2454, 0], ["Pd", "4j", 0.5, 0, 0.3165], ["Pd", "8l", 0, 0.2612, 0.3619], ["As", "2c", 0.5, 0.5, 0]], "relaxed_in": "r²SCAN", "starting_structure": "a calculated one from the Alexandria database"}, "ground_state": {"method": "r²SCAN", "program": "our DFT code", "energy_above_hull_meV_per_atom": 57, "magnetic_order": "none"}, "run_times": {"this_property": ["Our DFT code, r²SCAN single point with Bader charges (11 atoms, 540 k-points): 64 s on 4 vCPUs (Intel Xeon)."]}}